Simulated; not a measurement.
{"formula": "Ba2CaWO6", "space_group": "C2/m", "property": "Seebeck coefficient against doping and temperature", "of": {"carriers": "electrons"}, "method": {"name": "Boltzmann equation at a constant relaxation time, on HSE06's bands with spin–orbit coupling, as our own script fitted them to its levels and r²SCAN's", "program": "The DFT code and BoltzTraP2 26.3.1", "known_error": "In our only tests with gaps over 1 eV in r²SCAN, on three oxides and TiCoSb, whose gaps reach 2.2 eV, it fell short of all 14 measured coefficients, typically by a third."}, "notes": ["BoltzTraP2 interpolated the bands from 338 k-points that symmetry leaves distinct, and misses further points near the edges by about 1 meV.", "Each mass is that of one parabolic band with as many electrons and the same conductivity or Seebeck coefficient.", "The values without an axis are for grains of all orientations side by side. In so low a symmetry the axes are the conductivity's principal ones, which are found anew at each doping and temperature.", "While one sign of carrier conducts, the coefficient depends on how the relaxation time changes with energy, and not on its length. The second set of values has scattering in proportion to the density of states, which in doped crystals missed measurements by more, nearly always falling short, and sometimes had the wrong sign.", "The highest power factor is sought among the dopings of 10¹⁷ to 10²¹ per cm³ that give the coefficient the carriers' own sign, and leave the Fermi level within 0.5 eV of the gap.", "Doping only moves the Fermi level in the static crystal's bands, which is crude at 10²¹ per cm³. Phonon drag and polarons are left out, and whether the crystal can be so doped or so heated isn't calculated.", "The remaining notes are on the crystal's structure and ground state.", "In a wide-gap oxide of Ti, V, Nb, Ta, Mo or W, the gap in r²SCAN is typically 0 to 15% below the measured edge of absorption, by our tests."], "values": {"net_doping_per_cm3": [1e+18, 1e+19, 1e+20, 1e+21], "seebeck_coefficient_microvolt_per_K": {"300 K": [-590, -393, -206, -70], "600 K": [-689, -491, -296, -126], "900 K": [-742, -544, -347, -162]}, "seebeck_coefficient_with_scattering_by_density_of_states_microvolt_per_K": {"300 K": [-507, -313, -146, -32], "600 K": [-618, -420, -230, -70], "900 K": [-675, -477, -282, -105]}, "seebeck_coefficient_by_axis_microvolt_per_K": {"best conducting": {"300 K": [-582, -385, -201, -69], "600 K": [-685, -487, -293, -125], "900 K": [-740, -542, -345, -161]}, "second": {"300 K": [-582, -386, -201, -69], "600 K": [-685, -487, -293, -125], "900 K": [-740, -542, -345, -161]}, "third": {"300 K": [-611, -413, -218, -71], "600 K": [-698, -500, -304, -129], "900 K": [-748, -549, -352, -164]}}, "conductivity_over_relaxation_time_1e18_per_ohm_m_s": {"300 K": [0.032, 0.32, 3.1, 28], "600 K": [0.029, 0.29, 2.9, 26], "900 K": [0.026, 0.26, 2.6, 23]}, "conductivity_over_relaxation_time_by_axis_1e18_per_ohm_m_s": {"best conducting": {"300 K": [0.035, 0.35, 3.4, 29], "600 K": [0.031, 0.31, 3.0, 27], "900 K": [0.027, 0.27, 2.7, 24]}, "second": {"300 K": [0.035, 0.34, 3.3, 29], "600 K": [0.03, 0.3, 3.0, 27], "900 K": [0.027, 0.27, 2.6, 24]}, "third": {"300 K": [0.025, 0.25, 2.7, 26], "600 K": [0.026, 0.26, 2.6, 25], "900 K": [0.024, 0.24, 2.4, 22]}}, "fermi_level_above_the_conduction_band_bottom_eV": {"300 K": [-0.1, -0.04, 0.03, 0.16], "600 K": [-0.27, -0.15, -0.03, 0.14], "900 K": [-0.47, -0.29, -0.11, 0.11]}, "conductivity_mass_in_electron_masses": {"300 K": [0.89, 0.89, 0.9, 1.0], "600 K": [0.97, 0.97, 0.98, 1.1], "900 K": [1.1, 1.1, 1.1, 1.2]}, "seebeck_mass_in_electron_masses": {"300 K": [2.1, 2.1, 2.2, 2.4], "600 K": [2.3, 2.3, 2.3, 2.4], "900 K": [2.3, 2.3, 2.3, 2.3]}, "highest_power_factor_over_relaxation_time_1e10_W_per_m_K2_s": {"300 K": 15, "600 K": 42, "900 K": 62}, "doping_at_that_power_factor_per_cm3": {"300 K": 3e+20, "600 K": 8e+20, "900 K": 1e+21}, "seebeck_coefficient_at_that_power_factor_microvolt_per_K": {"300 K": -129, "600 K": -140, "900 K": -165}, "gap_of_these_bands_eV": 4.34}, "structure": {"cell": {"a": 10.282, "b": 5.933, "c": 5.962, "beta": 125.35}, "sites": [["Ba", "4i", 0.2498, 0, 0.7487], ["Ca", "2a", 0, 0, 0], ["W", "2d", 0, 0.5, 0.5], ["O", "4i", 0.272, 0, 0.2342], ["O", "8j", 0.0195, 0.2708, 0.2922]], "relaxed_in": "r²SCAN", "starting_structure": "a calculated one from the Materials Project"}, "ground_state": {"method": "r²SCAN", "program": "dft", "energy_above_hull_meV_per_atom": 0, "magnetic_order": "none"}, "notes_on_the_results": {"notes": ["The bands are r²SCAN's, corrected by a fit to HSE06's own levels at 58 k-points. Near the edges the fit misses a point that is left out of it by about 2 meV, on average.", "The bands have a gap of 4.34 eV, against a gap of 3.33 eV in r²SCAN with spin–orbit coupling.", "Within 0.3 eV of their bottom, the conduction bands have minima at the zone-boundary point k = (1, 0, 0) (one valley), at the zone-boundary point k = (0.5, 0.5, −0.5) (2 valleys, 0.02 eV higher) and at Γ (one valley, 0.27 eV higher). Here k is in the reciprocal axes of the conventional cell. Valleys with a barrier of under 15 meV between them count as one."]}, "run_times": {"this_property": ["r²SCAN+SOC single point with band energies, 6 runs (10 atoms, 4×4×4 k-mesh): from 7 s (bands at 5 k-points) to 24 s (bands at 137 k-points) on 16 vCPUs (AMD EPYC), summing to 86 s.", "Gaussian-process model of a hybrid's correction to the bands, 3 runs: 2 to 3 s each on 4 vCPUs (AMD EPYC), summing to 7 s.", "HSE06+SOC single point with band energies, 2 runs (10 atoms, 3×3×3 k-mesh, light settings): 55 s (bands at 20 k-points) and 61 s (bands at 28 k-points) on 16 vCPUs (AMD EPYC).", "BoltzTraP2, band interpolation and Boltzmann transport (10 atoms, 12 bands, 338 irreducible k-points): 10 s on 4 vCPUs (AMD EPYC).", "BoltzTraP2, band interpolation and search for valleys (10 atoms, 12 bands, 338 irreducible k-points): 6 s on 4 vCPUs (AMD EPYC).", "Together these used 55 vCPU-minutes."]}}